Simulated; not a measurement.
{"material": "amorphous SiO₂/largely crystalline HfO₂ with an oxide layer of 75% Sn and 25% Lu", "family": "dipole layers between amorphous silica and largely crystalline hafnia", "design": {"dopant": "Lu", "codopant": "Sn", "share": 75}, "added_cations_1e14_per_cm2": {"Lu": 1.81, "Sn": 5.44}, "method": "Learned potentials made this structure. NEP89 quenched the two films, and PET-MAD relaxed them, and then, with every mass set to 25 u, melted the middle of the stack at 5000 K, held it at 3200 K for 4.5 ps, cooled it to 1400 K in 9 ps and then to 100 K, and relaxed it. r²SCAN at 500 eV (PAW, Γ point, dipole correction) then relaxed it for up to 12 steps, towards 0.12 eV/Å. Atoms tagged 0 stayed where the potentials put them, and those tagged 2 moved as one body. The undoped stacks' and crystalline oxides' values were calculated beforehand in the DFT code, with the same PAW files. A threshold shift is the vacuum step of a blank, which is the same stack with a layer of HfO₂, less this stack's.", "check_against_measurements": "This method missed its check: for six elements, differences between mean shifts were 0.32 V off, where 0.25 was allowed and predicting no change gives 0.44. That supports a large change's direction, and not its size. The other quantities are unchecked. No measured shift was compared for Lu. No measured shift was compared for Sn.", "limits": "There is no silicon channel, gate metal or fixed charge, and the layer was put at the interface by hand. The potentials have no explicit long-range electrostatics. PET-MAD's energies favour large dipoles more than r²SCAN's do, so it probably exaggerates differences between layers. The slab's free faces can set its gap. The melt's height is fixed by an assumed volume for each oxide, which the added thickness mostly repeats.", "note": "This is one small glass. Its step scatters from glass to glass by 0.6 to 1.2 V, depending on the layer, so only the mean of many is a prediction. A state's shares are as the DFT code divides it among the atoms, and another division would give other shares.", "zero_of_the_shifts": "The blank only adds HfO₂ to HfO₂, which should shift nothing, yet its vacuum step lies 0.26 ± 0.05 V from that of the stack with no layer, for an unknown cause. So the zero of these shifts is unsure by about that much, and those from the blank were mostly more negative than the measured ones. This layer's mean shift is negative from the blank and positive from the stack with no layer, so the calculation doesn't show which way it moves a threshold.", "threshold_shift_of_all_cells_V": {"mean": -0.09, "standard_error": 0.071, "cells": 122, "mean_from_the_stack_with_no_layer": 0.162}, "r2SCAN": {"vacuum_step_hafnia_less_silica_eV": -3.123, "slab_gap_eV": 1.562, "highest_filled_state_shares": {"Si": 0.04, "O": 0.91, "Hf": 0.0, "Sn": 0.0, "Lu": 0.05}, "lowest_empty_state_shares": {"Si": 0.02, "O": 0.55, "Hf": 0.03, "Sn": 0.4, "Lu": 0.01}, "threshold_shift_V": 1.644, "largest_force_left_eV_per_angstrom": 0.1, "dopants": {"Lu": {"effective_coordination_number": 4.6, "oxygen_bond_angstrom": 2.147, "share_of_its_oxygens_on_Si": 0.7, "share_of_its_oxygens_on_Hf": 0.1}, "Sn": {"effective_coordination_number": 4.74, "oxygen_bond_angstrom": 2.032, "share_of_its_oxygens_on_Si": 0.36, "share_of_its_oxygens_on_Hf": 0.5}}, "Si_O_Si_bridges": 40, "oxygens_on_one_Si": 16, "O_O_bonds": 0}, "structure_from_the_learned_potentials": {"cell_angstrom": [10.5, 10.5, 29.0], "elements": "Si O Si O O O O O O Si O O Si O O O Si O O O Si O O O Si O O O O O Si O Si Si Si Si Si Si O O O O O Si Si O O O Si O O Si O Si Si O O Si O Si O O O O Si O O O O O Si O O Hf O O O O O O O O Hf Hf O Hf O O Hf O O O O O O O O O Hf Hf Hf Hf Hf Hf Hf O Hf O O O O O Hf Hf Hf Hf O O O Hf O O O Hf O O O Hf O O O O O Hf Hf O O O O Hf O Hf O O O O O O Sn Sn O Sn O O Sn O O O Sn Sn O O O Lu O O Lu", "tags": "00101001100001000111111100000101000011100011011011010110011001000110111021122122111211212121211222121211122111121121221122221122221212211212122111111111111111111111111", "positions_angstrom": [[4.132, 8.754, 5.848], [2.688, 8.373, 5.146], [0.768, 9.583, 15.59], [7.721, 10.191, 6.209], [8.09, 9.357, 15.358], [3.812, 10.216, 6.456], [1.936, 1.716, 5.966], [3.949, 3.302, 9.946], [4.897, 0.058, 13.467], [5.612, 3.394, 6.56], [0.353, 2.418, 8.056], [10.269, 0.332, 6.562], [8.254, 7.881, 8.383], [9.422, 5.627, 11.246], [8.756, 3.938, 7.818], [3.432, 5.638, 8.266], [9.342, 2.672, 8.65], [1.647, 1.978, 10.388], [3.266, 9.236, 12.02], [6.333, 3.021, 11.036], [3.995, 7.921, 11.24], [5.806, 5.384, 9.894], [8.093, 3.946, 12.799], [1.257, 6.295, 9.733], [0.407, 1.832, 6.518], [3.043, 1.366, 8.236], [9.001, 9.326, 8.366], [4.945, 4.82, 6.136], [0.233, 7.231, 5.467], [0.809, 6.918, 12.268], [9.237, 6.753, 5.906], [3.318, 7.939, 9.768], [8.638, 3.799, 6.191], [2.546, 6.866, 8.891], [3.883, 5.871, 6.711], [1.753, 7.31, 5.993], [0.546, 5.831, 11.138], [6.924, 2.848, 12.611], [3.974, 0.908, 10.868], [9.83, 2.774, 5.69], [2.514, 5.866, 5.816], [5.71, 3.415, 8.164], [0.089, 2.194, 12.529], [0.476, 2.842, 11.124], [7.04, 8.724, 5.99], [2.368, 9.537, 15.12], [8.252, 10.319, 18.226], [8.46, 1.379, 8.172], [5.499, 3.777, 9.788], [9.594, 2.859, 10.215], [4.424, 7.41, 6.736], [6.526, 6.677, 10.614], [5.634, 8.903, 5.186], [1.785, 5.075, 15.381], [8.407, 5.525, 12.531], [9.16, 6.843, 7.529], [8.917, 5.226, 5.478], [3.148, 1.892, 9.812], [7.792, 7.268, 9.774], [3.354, 1.25, 6.667], [6.888, 8.104, 7.512], [7.01, 6.186, 12.047], [7.098, 3.296, 5.894], [4.581, 2.198, 6.156], [8.854, 0.055, 7.322], [2.559, 1.063, 13.188], [5.834, 6.854, 18.012], [1.863, 7.658, 7.613], [4.864, 8.381, 15.83], [3.603, 6.804, 12.28], [3.701, 0.301, 12.351], [8.114, 7.74, 5.243], [9.242, 1.572, 23.8], [1.109, 1.966, 14.198], [8.14, 5.116, 19.78], [6.433, 1.57, 23.85], [9.243, 5.075, 23.797], [8.128, 8.555, 20.199], [1.503, 3.321, 22.038], [3.998, 8.571, 23.801], [5.72, 3.147, 13.711], [0.13, 5.022, 20.027], [1.712, 8.542, 18.512], [0.037, 10.319, 23.426], [10.475, 0.149, 14.633], [1.793, 1.556, 18.094], [3.993, 1.577, 23.796], [5.388, 4.958, 16.155], [7.87, 1.572, 22.327], [2.992, 1.48, 20.235], [4.034, 6.82, 21.841], [2.902, 10.29, 18.235], [9.248, 8.573, 23.8], [2.631, 4.986, 16.782], [0.199, 1.424, 19.434], [3.99, 5.075, 23.801], [6.432, 5.07, 23.851], [4.028, 3.328, 21.841], [6.939, 1.438, 18.313], [5.287, 6.821, 23.427], [1.682, 5.026, 18.598], [2.621, 5.073, 22.325], [9.552, 3.293, 19.69], [9.546, 6.846, 19.615], [4.412, 6.832, 19.771], [6.753, 3.322, 22.037], [0.04, 6.822, 23.422], [5.52, 1.535, 19.862], [0.221, 5.318, 15.797], [0.188, 8.723, 19.828], [0.344, 3.546, 17.986], [9.279, 3.32, 21.843], [4.353, 3.188, 19.757], [9.472, 10.351, 19.785], [7.87, 5.072, 22.326], [4.303, 10.328, 19.727], [9.282, 10.32, 21.843], [1.183, 5.072, 23.848], [8.524, 7.418, 17.946], [6.95, 8.632, 18.483], [1.182, 1.57, 23.854], [6.439, 8.573, 23.852], [6.756, 10.321, 22.034], [5.282, 3.322, 23.424], [3.239, 7.108, 18.09], [0.611, 9.711, 17.221], [6.758, 6.823, 22.04], [5.29, 10.32, 23.425], [1.506, 10.322, 22.038], [4.032, 10.318, 21.844], [2.918, 5.207, 20.175], [9.282, 6.823, 21.84], [0.662, 6.781, 18.289], [2.625, 8.573, 22.327], [2.619, 1.572, 22.327], [2.922, 8.546, 20.198], [5.708, 10.252, 18.092], [1.509, 6.823, 22.032], [8.184, 1.594, 20.182], [0.033, 3.32, 23.427], [1.446, 1.665, 16.245], [7.874, 8.572, 22.328], [1.189, 8.57, 23.85], [5.481, 8.544, 19.964], [2.882, 3.207, 18.451], [8.791, 6.24, 13.897], [1.888, 3.807, 14.435], [7.022, 1.643, 16.133], [4.254, 10.197, 15.314], [8.363, 0.715, 14.754], [5.397, 5.003, 19.722], [6.774, 4.993, 18.123], [1.101, 4.315, 11.347], [5.746, 3.172, 17.927], [5.499, 2.957, 15.655], [7.562, 1.392, 13.053], [2.7, 6.382, 14.894], [5.565, 7.966, 10.864], [4.19, 6.554, 16.323], [9.482, 3.835, 16.422], [8.076, 5.216, 16.601], [9.538, 2.43, 15.096], [8.382, 3.003, 18.055], [2.124, 7.814, 13.432], [0.366, 8.092, 15.13], [4.21, 1.498, 16.098], [8.953, 7.341, 15.578]]}, "structure_after_r2SCAN": {"cell_angstrom": [10.5, 10.5, 29.0], "elements": "Si O Si O O O O O O Si O O Si O O O Si O O O Si O O O Si O O O O O Si O Si Si Si Si Si Si O O O O O Si Si O O O Si O O Si O Si Si O O Si O Si O O O O Si O O O O O Si O O Hf O O O O O O O O Hf Hf O Hf O O Hf O O O O O O O O O Hf Hf Hf Hf Hf Hf Hf O Hf O O O O O Hf Hf Hf Hf O O O Hf O O O Hf O O O Hf O O O O O Hf Hf O O O O Hf O Hf O O O O O O Sn Sn O Sn O O Sn O O O Sn Sn O O O Lu O O Lu", "tags": "00101001100001000111111100000101000011100011011011010110011001000110111021122122111211212121211222121211122111121121221122221122221212211212122111111111111111111111111", "positions_angstrom": [[4.132, 8.754, 5.848], [2.688, 8.373, 5.146], [1.146, 9.777, 15.486], [7.721, 10.191, 6.209], [8.397, 9.5, 15.149], [3.812, 10.216, 6.456], [1.936, 1.716, 5.966], [3.968, 3.358, 9.96], [5.178, 0.064, 13.247], [5.612, 3.394, 6.56], [0.353, 2.418, 8.056], [10.269, 0.332, 6.562], [8.254, 7.881, 8.383], [9.487, 5.671, 11.143], [8.756, 3.938, 7.818], [3.432, 5.638, 8.266], [9.342, 2.672, 8.65], [1.727, 1.921, 10.355], [3.403, 9.325, 11.854], [6.46, 3.067, 10.902], [4.089, 7.989, 11.074], [5.8, 5.432, 9.841], [8.233, 3.972, 12.721], [1.327, 6.343, 9.824], [0.407, 1.832, 6.518], [3.043, 1.366, 8.236], [9.001, 9.326, 8.366], [4.945, 4.82, 6.136], [0.233, 7.231, 5.467], [0.909, 6.681, 12.439], [9.237, 6.753, 5.906], [3.395, 7.996, 9.628], [8.638, 3.799, 6.191], [2.546, 6.866, 8.891], [3.883, 5.871, 6.711], [1.753, 7.31, 5.993], [0.615, 5.764, 11.168], [7.083, 2.87, 12.433], [4.175, 0.949, 10.709], [9.83, 2.774, 5.69], [2.514, 5.866, 5.816], [5.71, 3.415, 8.164], [0.187, 2.015, 12.426], [0.514, 2.747, 11.045], [7.04, 8.724, 5.99], [2.744, 9.61, 15.05], [8.856, 10.475, 17.868], [8.46, 1.379, 8.172], [5.517, 3.822, 9.742], [9.596, 2.812, 10.219], [4.424, 7.41, 6.736], [6.561, 6.685, 10.563], [5.634, 8.903, 5.186], [2.118, 5.239, 14.992], [8.473, 5.555, 12.413], [9.16, 6.843, 7.529], [8.917, 5.226, 5.478], [3.222, 1.923, 9.762], [7.852, 7.256, 9.78], [3.354, 1.25, 6.667], [6.888, 8.104, 7.512], [7.029, 6.153, 11.992], [7.098, 3.296, 5.894], [4.581, 2.198, 6.156], [8.854, 0.055, 7.322], [2.862, 1.134, 13.053], [6.532, 6.958, 17.798], [1.863, 7.658, 7.613], [5.297, 8.439, 15.571], [3.634, 6.88, 12.087], [3.954, 0.346, 12.186], [8.114, 7.74, 5.243], [9.927, 1.68, 23.417], [1.424, 2.107, 13.961], [8.79, 5.268, 19.506], [7.118, 1.678, 23.467], [9.928, 5.182, 23.414], [8.796, 8.695, 19.83], [2.188, 3.429, 21.655], [4.683, 8.678, 23.418], [5.847, 3.13, 13.508], [0.793, 5.12, 19.69], [2.338, 8.623, 18.184], [0.722, 10.427, 23.043], [10.823, 0.269, 14.492], [2.437, 1.612, 17.722], [4.678, 1.685, 23.413], [5.808, 5.093, 15.809], [8.555, 1.679, 21.944], [3.635, 1.572, 19.839], [4.719, 6.928, 21.458], [3.54, 10.342, 17.849], [9.934, 8.68, 23.417], [3.044, 5.034, 16.332], [0.855, 1.596, 19.078], [4.675, 5.182, 23.418], [7.117, 5.178, 23.468], [4.713, 3.436, 21.458], [7.534, 1.558, 17.983], [5.972, 6.929, 23.044], [2.287, 5.128, 18.229], [3.307, 5.18, 21.942], [10.189, 3.408, 19.323], [10.201, 6.974, 19.271], [5.076, 6.934, 19.39], [7.438, 3.429, 21.654], [0.725, 6.929, 23.039], [6.146, 1.664, 19.515], [0.583, 5.541, 15.442], [0.866, 8.811, 19.543], [0.842, 3.746, 17.582], [9.964, 3.428, 21.46], [4.933, 3.31, 19.378], [10.163, 10.462, 19.351], [8.555, 5.179, 21.943], [4.955, 10.432, 19.346], [9.967, 10.428, 21.46], [1.868, 5.18, 23.465], [9.173, 7.559, 17.621], [7.577, 8.759, 18.146], [1.868, 1.678, 23.471], [7.124, 8.68, 23.469], [7.441, 10.428, 21.651], [5.968, 3.429, 23.041], [3.84, 7.106, 17.726], [1.08, 9.951, 17.14], [7.443, 6.93, 21.657], [5.975, 10.427, 23.042], [2.191, 10.43, 21.655], [4.718, 10.426, 21.46], [3.581, 5.293, 19.798], [9.968, 6.93, 21.457], [1.284, 6.896, 17.945], [3.31, 8.68, 21.944], [3.304, 1.68, 21.944], [3.579, 8.627, 19.81], [6.316, 10.365, 17.744], [2.194, 6.931, 21.649], [8.853, 1.69, 19.811], [0.718, 3.428, 23.044], [1.91, 1.737, 15.928], [8.56, 8.679, 21.945], [1.875, 8.678, 23.466], [6.119, 8.68, 19.63], [3.435, 3.326, 18.088], [8.91, 6.318, 13.726], [2.157, 3.961, 14.059], [7.469, 1.809, 15.857], [4.642, 10.26, 15.125], [8.736, 0.836, 14.476], [6.051, 5.086, 19.464], [7.392, 5.091, 17.906], [1.107, 4.224, 11.299], [6.253, 3.322, 17.6], [5.866, 3.07, 15.458], [7.767, 1.427, 12.848], [2.997, 6.59, 14.592], [5.665, 8.021, 10.791], [4.58, 6.614, 15.861], [9.926, 4.042, 16.093], [8.501, 5.381, 16.299], [9.924, 2.558, 14.883], [8.86, 3.237, 17.774], [2.197, 7.983, 13.212], [0.7, 8.291, 15.049], [4.646, 1.554, 15.962], [9.281, 7.484, 15.315]]}, "run_times": ["melt and quench of 2 cells with the learned potential PET-MAD, 64 runs (167 atoms): 2,305 to 6,877 s each on 4 vCPUs (AMD EPYC, Intel Xeon).", "r²SCAN relaxation, 128 runs (167 atoms): 154 to 1,148 s each on 16 vCPUs (AMD EPYC, Intel Xeon).", "HSE06 single point, 4 runs (167 atoms): 559 to 958 s each on 16 vCPUs (AMD EPYC, Intel Xeon)."]}